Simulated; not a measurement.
{"formula": "SnO", "space_group": "P4/nmm", "property": "relaxed structure and ground state", "method": {"name": "LDA", "program": "dft", "in_general": "The crystal is relaxed with density functional theory in a plane-wave PAW code, using LDA, the local density approximation, with spin. DFT starts from a learned potential's guess (PET-MAD or PET-OMat) where that lies near the starting structure, and from the starting structure too where the guess goes far. A few collinear magnetic orders are tried wherever a moment survives, and the relaxation keeps the starting symmetry unless such an order lowers it. All this is at 0 K, for perfectly ordered crystals, without zero-point energy, spin–orbit coupling, a Hubbard U or long-range dispersion forces.", "caveats": ["Its PAW files were made for PBE, and in tests two programs' LDA formation energies typically differed by 0.01 eV per atom, and by 0.02 in oxides."]}, "values": {"volume_Å3_per_atom": 16.52, "density_g_per_cm3": 6.77, "formation_energy_eV_per_atom": -1.513, "band_gap_eV": 0.0, "magnetic_order": "none"}, "structure": {"origin_choice": 2, "cell": {"a": 3.767, "c": 4.656}, "sites": [["Sn", "2c", 0.25, 0.25, 0.2456], ["O", "2a", 0.75, 0.25, 0]], "relaxed_in": "LDA", "starting_structure": "a measured one from the Crystallography Open Database", "before_relaxation": {"space_group": "P4/nmm", "origin_choice": 2, "cell": {"a": 3.799, "c": 4.841}, "sites": [["Sn", "2c", 0.25, 0.25, 0.2369], ["O", "2a", 0.75, 0.25, 0]]}}, "measured": ["Measured at an unlisted temperature: a = 3.799 Å and c = 4.841 Å (Izumi, Journal of Solid State Chemistry, 1981; COD 1100021). The relaxed volume is 5.4% smaller. In the measured cell, the relaxed fractional coordinates put every atom within 0.05 Å of its measured place."], "notes_on_the_results": {"notes": ["Relaxed SnO: space group P4/nmm, 4 atoms in the primitive cell, 16.52 Å³ per atom, 6.77 g/cm³", "Neighbours: Sn has 4 O at 2.20 Å [SnO₄, all to one side, with angles of 74 and 117°]. O has 4 Sn at 2.20 Å. The shortest Sn–Sn distance is 3.51 Å.", "The strongest bonds, judged by their lengths, form layers, and the shortest contact between those is Sn–Sn at 3.56 Å.", "Formation energy: −1.513 eV per atom, from white Sn (space group I4_1/amd; LDA puts this form 18 meV per atom lower than grey Sn) and O₂ molecules.", "Magnetism: no moments survive from a start with parallel spins.", "Band gap (LDA): none, as the valence and conduction bands overlap, by at least 0.19 eV. The density of states at the Fermi level, averaged over about 0.1 eV, is 0.06 per eV per atom."]}, "run_times": {"this_calculation": ["LDA single point, 3 runs (4 atoms): from 2 s (256 k-points, light settings) to 5 s (256 k-points, spin-polarised, light settings) on 4 vCPUs (AMD EPYC), summing to 10 s.", "LDA relaxation, 3 runs (4 atoms): from 6 s (256 k-points, 8 steps) to 15 s (3,150 k-points, 5 steps) on 4 vCPUs (AMD EPYC), summing to 28 s.", "LDA single point with band energies, 3 runs (4 atoms, 640 k-points): from 3 s (bands at 19 k-points) to 6 s (bands at 899 k-points) on 4 vCPUs (AMD EPYC), summing to 15 s.", "Together these used 3.5 vCPU-minutes."]}}